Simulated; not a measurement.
{"film": "amorphous In–Ga–Zn oxide (In:Ga:Zn = 2:1:1)", "defect": "an oxygen vacancy", "method": "Plane-wave PAW DFT in VASP 6.6.1, with the potentials In_d, Ga_d_GW, Zn, O and H, at 450 eV, in a periodic amorphous cell of about 72 metal atoms, made self-consistent at the one k-point (¼, ¼, ¼). Each run begins with a rough one in PBEsol, which in a charged cell gives a BRMIX warning, as it starts from neutral atoms. Every run is a single point at a structure that r²SCAN relaxed in our DFT code, in a cell that a learned potential had quenched. A defect's structure is a minimum from a search about one site. It needn't be the lowest there, nor its charge the stable one. The cell has one defect for about 100 O, and a uniform background cancels any charge. Its O are matched to the perfect film's by the least movement, which also names any vacant site, and a distance from the defect is from the nearest of that site and its H. r²SCAN and LAK are meta-GGAs, and HSE06 is a screened hybrid. A quadrupole coupling, as NMR sees it, is C_Q = eQV_zz/h, where V_zz is the largest principal value in size of the electric field gradient at the nucleus, with the atoms at rest and no spin. η is that tensor's asymmetry, from 0 to 1, and near 1 the sign of C_Q means little. Q is 2.85783 for ²H, −25.58 for ¹⁷O, 772 for ¹¹⁵In, 107 for ⁷¹Ga and 122 for ⁶⁷Zn, in mb (Pyykkö, Mol. Phys. 116, 1328, 2018), the last good to 8%. The cores are frozen, so their polarisation is left out. The atoms described are any H, any hydroxyl's O, the nearest metal to any H on metal and, where electrons are trapped, the nearby metal or pair of metals whose spheres gain most s electrons in r²SCAN. Beside an H, those must also match the metals that hold the electrons in our DFT code. If that leaves no O or no metal, the most changed one is added, which is that within 4 Å whose 1s level the defect moves most, up or down. In, Ga and Zn count as bonded to O within 2.65, 2.35 and 2.5 Å, and to H within 2.45, 2.2 and 2.25, and H to O within 1.3.", "film's_making": "The film is modelled by 8 cubic, periodic and stoichiometric cells of 171 atoms, with no surface and no hydrogen of their own. A learned potential cooled each from a melt, at 10 K/ps from 1,900 to 700 K, at no pressure. r²SCAN relaxed the cells to zero pressure, though a cube keeps a shear stress of about 1 GPa, and aged them: it put a vacancy (neutral, and +2) or a proton at each O, or a hydride beside each metal atom, relaxed, undid that and relaxed again, and kept any form that was over 0.04 eV lower with no O–O or metal–metal bond. A wider search can still find lower ones. A sputtered or ALD film isn't made so, and its structure may differ.", "known_errors": "Against PySCF's r²SCAN with all electrons in 11 small molecules, the gradients at In, Ga and Zn were on average 10 to 12% too small with the usual potentials, and 2 to 4% with semicore ones, which free the next s and p shells. With either they were about 4% too small at O, and 3% too large at H. In four cells of amorphous InGaZnO₄, semicore potentials raised In's by 10%, Ga's by 9% and Zn's by 4%. No value here is corrected for that. In five defects' cells with the usual potentials, a cutoff of 600 eV or four k-points moved an element's in r²SCAN by under 1% on average. No larger cell was tried, and no second code has repeated a film.", "lab_check": "Against seven measured couplings of Zn, Ga and O in crystalline oxides and hydroxides, r²SCAN's median miss was 20%, which misses our bar of 15%, LAK's 20% and HSE06's 18%. r²SCAN's were 20 to 26% too small at three Ga, 43% at the one Zn, and up to 17% too large at three O. With semicore potentials, which we tried afterwards, its median miss was 18%. We found none at In or H, or in a film.", "series": "Quadrupole couplings: oxygen vacancies in amorphous In–Ga–Zn oxide (In:Ga:Zn = 2:1:1)", "cell": {"name": "cell 6, site 131", "atoms_with_no_defect": "In36 Ga18 Zn18 O99", "side_Å": 13.0, "film's_density_g/cm³": 6.1}, "charge": "+2", "metals_about_the_vacant_site_in_the_perfect_film": "In3Ga", "atoms_within_4_Å_of_the_defect_or_described_below,_by_their_numbers_in_this_cell,_xyz_in_Å": "the vacant site: 0.00 0.00 0.00; In 16: 1.96 0.42 0.80; O 77: 0.78 -0.93 1.87; O 117: 0.35 2.17 0.52; In 25: -1.57 1.63 -0.01; O 94: -2.27 -0.54 -0.02; Ga 53: 0.62 0.50 -2.23; In 17: -1.33 -1.03 1.87; O 157: -1.14 1.12 -2.00; O 167: 0.06 -1.32 -2.24; O 121: 2.15 0.83 -1.27; O 150: -1.53 1.21 2.18; In 1: -2.20 -1.09 -2.19; In 31: 0.38 2.23 2.75; O 100: 3.35 -1.14 0.46; Zn 57: 0.01 -3.22 -1.62; O 127: 0.78 -3.63 0.05; O 83: -1.45 -3.08 1.59; O 145: 2.39 1.56 2.46; Zn 62: 2.58 -3.01 0.11", "nuclei": [{"nucleus": "¹⁷O of atom 117", "is": "the most changed O within 4 Å", "neighbours_(and_how_many_O_each_metal_has)": "In at 2.07 Å (5 O), In at 2.23 Å (6 O), In at 2.27 Å (6 O), In at 2.39 Å (5 O)", "from_the_defect_Å": 2.26, "in_the_perfect_film": "In at 2.02 Å (5 O), In at 2.06 Å (6 O), In at 2.12 Å (6 O)", "moved_from_there_Å": 0.52, "in_the_perfect_film_in_r²SCAN": {"C_Q_MHz": 3.06, "η": 0.56}, "C_Q_MHz": {"r²SCAN": 2.48, "LAK": 2.33, "HSE06": 2.58}, "η": {"r²SCAN": 0.73, "LAK": 0.76, "HSE06": 0.74}}, {"nucleus": "¹¹⁵In of atom 16", "is": "the most changed metal within 4 Å", "neighbours": "O at 2.06, 2.08, 2.12, 2.12 and 2.39 Å; nearest metal In at 3.10 Å", "from_the_defect_Å": 2.15, "in_the_perfect_film": "O at 2.08, 2.10, 2.11, 2.12 and 2.20 Å; nearest metal Ga at 3.09 Å", "moved_from_there_Å": 0.23, "in_the_perfect_film_in_r²SCAN": {"C_Q_MHz": 74, "η": 0.77}, "C_Q_MHz": {"r²SCAN": 206, "LAK": 204, "HSE06": 217}, "η": {"r²SCAN": 0.97, "LAK": 0.97, "HSE06": 0.96}}], "other_atoms_within_4_Å": {"columns": "the atom (and its neighbours), its distance from the defect in Å, C_Q in MHz in the perfect film in r²SCAN, the same here in r²SCAN, LAK and HSE06, and η here in r²SCAN", "rows": ["O 77 (In2Ga) 2.23 2.98 5.63 5.34 5.80 0.23", "In 25 (5 O) 2.27 314 350 347 366 0.78", "O 94 (In3Zn) 2.33 2.29 -3.09 -2.92 -3.30 0.43", "Ga 53 (4 O, was 5 O) 2.37 17.0 -14.4 -14.4 -14.9 0.99", "In 17 (5 O, was 6 O) 2.52 149 -143 -141 -150 0.58", "O 157 (In3Ga) 2.56 1.34 3.32 3.14 3.42 0.43", "O 167 (In2GaZn) 2.60 -2.68 -3.40 -3.23 -3.46 0.16", "O 121 (In3Ga) 2.63 -2.36 -2.85 -2.75 -2.90 0.83", "O 150 (In4) 2.92 -2.55 2.86 2.72 2.98 0.46", "In 1 (6 O) 3.29 161 171 168 180 0.90", "In 31 (6 O) 3.56 -274 223 222 235 0.94", "O 100 (In2Zn2) 3.57 2.07 2.12 1.96 2.23 0.32", "Zn 57 (4 O) 3.61 17.8 -16.1 -16.2 -16.9 0.96", "O 127 (GaZn2) 3.71 5.61 5.47 5.17 5.64 0.47", "O 83 (In3, was In3Ga) 3.76 3.25 5.25 4.89 5.50 0.41", "O 145 (In3) 3.77 3.60 3.38 3.18 3.59 0.90", "Zn 62 (4 O) 3.97 28.3 25.6 26.0 26.1 0.16"]}, "run_times": ["r²SCAN ground state, with core levels and field gradients, in VASP, 2 runs (170 to 171 atoms): 664 to 719 s each on 16 vCPUs (AMD EPYC).", "LAK ground state, with core levels and field gradients, in VASP (170 atoms): 619 s on 16 vCPUs (AMD EPYC).", "HSE06 ground state, with core levels and field gradients, in VASP (170 atoms): 3,106 s on 16 vCPUs (Intel Xeon)."]}